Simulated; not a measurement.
{"formula": "YbCuBi", "space_group": "P6_3/mmc", "property": "optical response and colour of a metal", "method": {"name": "r²SCAN", "program": "dft", "known_error": "In our tests on 21 metals, its reflectance near 633 nm missed the measured one by 4 percentage points in the median, but by 19 to 28 in copper, TiN and AuAl₂, and in an earlier test by 38 in VN."}, "notes": ["The spectrum is that of independent particles, without local fields or spin–orbit coupling. The free electrons' damping isn't calculated, but taken as 0.1 eV. The transitions between bands are smeared by 0.1 eV, and their lifetimes, which would smooth peaks and dips, are left out.", "A reflectance is a flat surface's at normal incidence, and the colour is that of its mirror reflection in daylight. They and ε are means over polarisations. The film is free-standing and has that mean ε, and the sunlight is AM1.5G. The sphere is far smaller than the wavelength, and a value for a range is a mean over photon energy.", "r²SCAN puts the filled d bands of Cu too high, so any transitions from them begin too low, in a true metal by some tenths of an eV. Correlation, which makes the electrons of a narrow f band heavier, is left out, so the real plasma energies are probably lower. r²SCAN misplaces the f levels of Yb, so the transitions from or to them are unreliable.", "The lowest plasmon is taken as the first energy at which ε₁ rises through zero with an ε₂ under 2, or under 5 if that zero is sharp. The strongest peak of energy loss can lie far higher. Over 8 eV ε₁ often grazes zero, so the plasmon can be many eV wide, and another zero could have counted. Its energy hasn't been tested against measurement.", "The remaining notes are on the crystal's structure and ground state.", "A real form can lie above another if it is made at high pressure or temperature. DFT can also misrank two forms, as r²SCAN puts rutile above anatase, and hcp Co above bcc.", "r²SCAN binds trivalent Yb too weakly, by about 0.6 eV for each Yb atom beyond its usual error, and divalent YbCl₂ by 0.4, in our tests against measurement. It also puts Yb's filled 4f levels too high, which narrows the gap of a compound of divalent Yb or closes it."], "caution": "The crystal's structure or ground state is in some doubt; see the notes after the results.", "values": {"unscreened_plasma_energy_of_free_electrons_eV": 2.09, "least_unscreened_plasma_energy_over_polarisations_eV": 1.19, "polarisation_of_plasmon_and_onset": "across c", "lowest_plasmon_eV": 12.73, "interband_onset_eV": null, "reflectance_percent": {"450 nm": 55, "550 nm": 56, "633 nm": 53, "650 nm": 52}, "permittivity_at_633_nm": {"ε1": 23, "ε2": 27}, "interband_ε2": {"0.5 eV": 18, "0.75 eV": 20, "1 eV": 15, "1.25 eV": 9.3, "1.5 eV": 7.8, "2 eV": 30, "3 eV": 13, "5 eV": 7.9}, "colour_CIELAB": {"L*": 80, "a*": -2, "b*": 1, "C*": 2}, "sunlight_absorbed_by_an_opaque_piece_percent": 52, "daylight_through_a_10_nm_film_percent": 16, "width_of_hyperbolic_range_eV": 0.0, "absorption_of_a_small_sphere_in_water_um2_per_um3": {"400 to 700 nm": 13, "700 to 1350 nm": 4.0}, "mean_interband_ε2_from_800_to_2500_nm": 14}, "structure": {"cell": {"a": 4.562, "c": 7.921}, "sites": [["Yb", "2a", 0, 0, 0], ["Cu", "2c", "1/3", "2/3", 0.25], ["Bi", "2d", "1/3", "2/3", 0.75]], "relaxed_in": "r²SCAN", "starting_structure": "a calculated one from the Materials Project"}, "ground_state": {"method": "r²SCAN", "program": "dft", "energy_above_hull_meV_per_atom": 76, "magnetic_order": "none"}, "notes_on_the_results": {"notes": ["The free electrons' plasma energy is 2.09 eV (2.4 across c and 1.2 along c). The plasmon is given for light polarised across c, where the crystal conducts best. That polarisation's ε₁ first rises through zero at 0.52 eV, but with an ε₂ of 27 that is too damped to count as a plasmon. The lowest zero that is sharp, or has little loss, is the plasmon at 12.73 eV.", "Up to 8 eV, the mean ε₂ of the transitions between bands has local peaks of 30 at 2.1 eV and 12 at 3.8 eV. For light polarised across c, the ε₂ of the transitions between bands is already over 1 at 0.3 eV, the lowest energy that is looked at, so no onset is given. A clear window, in which it stays under 1 just above the plasmon, is looked for only where the plasmon lies under 5 eV.", "At 633 nm, by axis, ε is 21 + 19i across c and 27 + 42i along c. Depending on the polarisation, it reflects 50% across c and 61% along c, a contrast of 11 points.", "Between 0.5 and 5 eV, a small sphere of it in water absorbs with its most prominent peak at 3.38 eV, where its cross-section for each volume is 36 μm² per μm³ and ε is −1.3 + 7.7i for the polarisation that absorbs most. By 5 eV that cross-section has risen further, to 62. The sphere's plasmon needs ε₁ near −3.5 and a small ε₂.", "From 5.05 eV to 6.12 eV, ε₁ is negative for one polarisation and positive for another, and that is the widest of several such stretches. But to count as hyperbolic it has to be larger in size than ε₂ in both, and no such range is 0.05 eV wide. Within that stretch it comes nearest at 5.84 eV, where ε is −3.2 + 6.3i across c and 3.1 + 5.4i along c.", "The remaining notes are on the crystal's structure and ground state.", "Another structure of this formula, one from the Materials Project in space group P6_3mc, lies 18 meV per atom below the crystal.", "Spin–orbit coupling takes the ground state's density of states at the Fermi level from 0.24 to 1.85 per eV per atom. So large a change may come from a sharp peak, and is then unreliable."]}, "run_times": {"this_property": ["r²SCAN single point with independent-particle optics (6 atoms, 600 k-points, 110 bands, k·p interpolation between the k-points): 94 s on 4 vCPUs (AMD EPYC)."]}}